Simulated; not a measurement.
{"formula": "K2La2SnS6", "space_group": "C2/m", "property": "Bader charges", "method": {"name": "r²SCAN+rVV10, with Bader's analysis of the density", "program": "our DFT code", "known_error": "In our tests on over 100 crystals, our DFT code's and VASP's mean charges of an element differed by 0.01 e in the median, and by about 0.3 e at most, in perchlorates, where our DFT code's match a calculation with all the electrons."}, "notes": ["A Bader charge is not an oxidation state: in a salt it's usually smaller, and in an alloy it also counts how the atoms share the space.", "Our own script averages the atoms' charges, and gives any maximum of the density on a bond between two like atoms of a non-metal or metalloid to those atoms.", "The values leave out spin–orbit coupling.", "The remaining notes are on the crystal's structure and ground state.", "The gap in r²SCAN+rVV10 is typically 20 to 30% too narrow, by our tests."], "values": {"mean_charges_e": {"K": 0.82, "La": 1.93, "Sn": 1.7, "S": -1.2}, "mean_basin_volumes_Å3": {"K": 22.3, "La": 21.4, "Sn": 15.2, "S": 34.9}}, "structure": {"cell": {"a": 7.158, "b": 12.168, "c": 7.779, "beta": 107.86}, "sites": [["K", "4g", 0, 0.1713, 0], ["La", "4h", 0, 0.3334, 0.5], ["Sn", "2c", 0, 0, 0.5], ["S", "4i", 0.2268, 0, 0.3008], ["S", "8j", 0.2212, 0.1537, 0.7024]], "relaxed_in": "r²SCAN+rVV10", "starting_structure": "a calculated one from the Alexandria database"}, "ground_state": {"method": "r²SCAN+rVV10", "program": "our DFT code", "energy_above_hull_meV_per_atom": 96, "magnetic_order": "none"}, "notes_on_the_results": {"notes": ["The basins leave out 3% of the cell, where the density is under 0.001 electrons per bohr³."]}, "run_times": {"this_property": ["Our DFT code, r²SCAN+rVV10 single point with Bader charges (11 atoms, 135 k-points): 13 s on 16 vCPUs (Intel Xeon)."]}}